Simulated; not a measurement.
{"formula": "YScIn2O6", "space_group": "R3", "property": "second-order optical susceptibility", "method": {"name": "r²SCAN perturbation theory to third order, for the electrons at low frequency with the ions held", "program": "The DFT code, with our own scripts for the figures over directions", "known_error": "In our tests on 17 crystals with gaps over 1.5 eV in r²SCAN, a main entry was typically 15% from the one measured with infrared light and at worst 3 times it, in NaNO₂, and small entries were far rougher."}, "notes": ["The response has local fields but no excitons, and keeps r²SCAN's own gap, which is about 3.4 eV on its k-mesh, though a mesh can miss the band edges.", "d is half of χ⁽²⁾, in Voigt's notation with x along a and z along c. Symmetry, and Kleinman's at low frequency, gives the entries that aren't listed, and all change sign in the inverted crystal.", "A powder's d is Kurtz and Perry's root mean square over orientations, which ignores phase matching. The largest d is a size, without its sign.", "Miller's ratio is the powder's d over the cube of the mean linear susceptibility.", "The remaining notes are on the crystal's structure and ground state.", "The gap in r²SCAN is typically 20 to 30% too narrow, by our tests."], "structure": {"cell": {"a": 5.528, "c": 14.673}, "sites": [["Y", "3a", 0, 0, 0], ["Sc", "3a", 0, 0, 0.493], ["In", "3a", 0, 0, 0.281], ["In", "3a", 0, 0, 0.7845], ["O", "9b", 0.0136, 0.7191, 0.391], ["O", "9b", 0.0309, 0.3575, 0.5541]], "relaxed_in": "r²SCAN", "starting_structure": "a calculated one from the Alexandria database"}, "values": {"powder_d_pm_per_V": 1.17, "largest_d_with_pump_and_harmonic_polarised_alike_pm_per_V": 1.78, "light_polarised_for_that_d": "at θ = 69° from z and φ = 17° from x", "d_pm_per_V": {"d22": -0.98, "d11": 0.82, "d31": 0.82, "d33": -0.57}, "refractive_indices_for_light_polarised": {"across c": 2.074, "along c": 2.018}, "miller_ratio_pm_per_V": 0.035}, "ground_state": {"method": "r²SCAN", "program": "dft", "energy_above_hull_meV_per_atom": 58, "magnetic_order": "none"}, "run_times": {"this_property": ["r²SCAN DFPT Raman tensors and χ⁽²⁾ with their ground state (10 atoms, 3×3×3 k-mesh, 5×5×5 k-mesh for the density and further k-points of its own for the field's response): 33 s on 16 vCPUs (AMD EPYC)."]}}